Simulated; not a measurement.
{"formula": "Li2AuTl", "space_group": "F-43m", "property": "optical response and colour of a metal", "method": {"name": "r²SCAN", "program": "dft", "known_error": "In our tests on 21 metals, its reflectance near 633 nm missed the measured one by 4 percentage points in the median, but by 19 to 28 in copper, TiN and AuAl₂, and in an earlier test by 38 in VN."}, "notes": ["The spectrum is that of independent particles, without local fields or spin–orbit coupling. The free electrons' damping isn't calculated, but taken as 0.1 eV. The transitions between bands are smeared by 0.1 eV, and their lifetimes, which would smooth peaks and dips, are left out.", "A reflectance is a flat surface's at normal incidence, and the colour is that of its mirror reflection in daylight. They and ε are means over polarisations. The film is free-standing and has that mean ε, and the sunlight is AM1.5G. The sphere is far smaller than the wavelength, and a value for a range is a mean over photon energy. The dip is the lowest clear local minimum from 390 to 750 nm, and its place is only rough.", "r²SCAN puts the filled d bands of Au too high, so any transitions from them begin too low, in a true metal by some tenths of an eV.", "The lowest plasmon is taken as the first energy at which ε₁ rises through zero with an ε₂ under 2, or under 5 if that zero is sharp. The strongest peak of energy loss can lie far higher.", "The remaining notes are on the crystal's structure and ground state.", "A real form can lie above another if it is made at high pressure or temperature. DFT can also misrank two forms, as r²SCAN puts rutile above anatase, and hcp Co above bcc."], "caution": "The crystal's structure or ground state is in some doubt; see the notes after the results.", "values": {"unscreened_plasma_energy_of_free_electrons_eV": 7.13, "lowest_plasmon_eV": 2.97, "interband_onset_eV": null, "width_of_clear_window_above_plasmon_eV": 0.0, "reflectance_percent": {"450 nm": 55, "550 nm": 82, "633 nm": 85, "650 nm": 86}, "permittivity_at_633_nm": {"ε1": -14, "ε2": 5.0}, "dip_in_reflectance": {"wavelength_nm": 400, "reflectance_percent": 10}, "interband_ε2": {"0.5 eV": 12, "0.75 eV": 14, "1 eV": 22, "1.25 eV": 30, "1.5 eV": 13, "2 eV": 4.0, "3 eV": 1.7, "5 eV": 5.7}, "plasmonic_quality_−ε1/ε2_at_633_nm": 2.9, "colour_CIELAB": {"L*": 92, "a*": -7, "b*": 23, "C*": 24}, "sunlight_absorbed_by_an_opaque_piece_percent": 23, "daylight_through_a_10_nm_film_percent": 57, "absorption_of_a_small_sphere_in_water_um2_per_um3": {"400 to 700 nm": 46, "700 to 1350 nm": 2.7}, "mean_interband_ε2_from_800_to_2500_nm": 19}, "structure": {"cell": {"a": 6.584}, "sites": [["Li", "4a", 0, 0, 0], ["Li", "4c", 0.25, 0.25, 0.25], ["Au", "4b", 0.5, 0.5, 0.5], ["Tl", "4d", 0.75, 0.75, 0.75]], "relaxed_in": "r²SCAN", "starting_structure": "a measured one from the Crystallography Open Database"}, "ground_state": {"method": "r²SCAN", "program": "dft", "energy_above_hull_meV_per_atom": 6, "magnetic_order": "none"}, "notes_on_the_results": {"notes": ["With the transitions between bands, the lowest plasmon lies at 2.97 eV, where the mean ε₁ rises through zero and ε₂, with the free electrons' part, is 1.8.", "Up to 8 eV, the mean ε₂ of the transitions between bands has local peaks of 32 at 1.2 eV and 12 at 3.9 eV. It is already over 1 at 0.3 eV, the lowest energy that is looked at, so no onset is given. It is over 1 at the plasmon, so no clear window, in which it would stay under 1, opens there.", "Between 0.5 and 5 eV, a small sphere of it in water absorbs with its most prominent peak at 2.67 eV, where its cross-section for each volume is 134 μm² per μm³ and ε is −3.3 + 2.1i. The sphere's plasmon needs ε₁ near −3.5 and a small ε₂.", "The remaining notes are on the crystal's structure and ground state.", "Another structure of this formula, one from the Materials Project in space group Fm-3m, lies 6 meV per atom below the crystal."]}, "run_times": {"this_property": ["r²SCAN single point with independent-particle optics (4 atoms, 1,024 k-points, 22 empty bands): 29 s on 4 vCPUs (AMD EPYC)."]}}